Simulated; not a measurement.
{"formula": "CuScO2", "space_group": "P6_3/mmc", "property": "point defect", "of": {"defect": "interstitial Sc"}, "method": {"name": "r²SCAN supercell at one k-point, searched from several starting structures in PBEsol, corrected for its size, and set against HSE06's band edges", "program": "VASP 6.6.1, with our DFT code for the band edges and the permittivity, and pydefect 0.10.1 for the correction", "known_error": "This sort of defect wasn't checked systematically, but donors' levels deeper than 0.1 eV were 0.4 eV from measured ones on average, and anion vacancies' 0.6 eV; formation energies were 0.5 eV off for Schottky and Frenkel pairs, nearly all in halides, and a like calculation of neutral oxygen vacancies was 0.8 eV off."}, "notes": ["Charges from +3 to −3 were calculated, in a supercell of 72 atoms whose images lie 9.6 Å apart. There, at one mean-value k-point, away from Γ, VASP relaxed 19 defect structures with PBEsol, and then, with r²SCAN, the best at each charge that the defect held. A relaxation stops, often at its first step in the second functional, once it is predicted to gain under 4 meV more in the first or 8 meV in the second, and that gain is counted. One that runs out of steps may have up to 50 meV left. The size correction (after Kumagai and Oba) uses a static permittivity of 8.0 to 14.7 by axis.", "Where Sc has a partly filled d or f shell, its levels are less sure, since r²SCAN misplaces such a shell.", "O₂ is taken as no richer than at 1000 K and 1 bar, and all else is at 0 K.", "The remaining notes are on the crystal's structure and ground state.", "r²SCAN binds monovalent Cu in oxides too weakly against divalent Cu and the metal, by about 0.1 eV for each Cu atom in our test against measurement. So it makes Cu₂O unstable against CuO and Cu, though the real one is stable.", "r²SCAN puts Cu's and Ag's filled d levels too high, so such a compound's gap is typically 0.8 to 1.5 eV too narrow, and can close."], "caution": "Some of these results are doubtful; see the notes after them.", "values": {"host_band_gap_eV": 3.67, "stable_charges": [3, 2, 1, -1, -3], "further_charges_may_be_stable": true, "transition_levels": [{"charges": "+3/+2", "above_valence_band_eV": 1.93, "below_conduction_band_eV": 1.74}, {"charges": "+2/+1", "above_valence_band_eV": 2.0, "below_conduction_band_eV": 1.67}, {"charges": "+1/-1", "above_valence_band_eV": 2.43, "below_conduction_band_eV": 1.24}, {"charges": "-1/-3", "above_valence_band_eV": 2.88, "below_conduction_band_eV": 0.79}], "formation_energy_with_fermi_level_at_valence_band_top_eV": {"+3": 1.84, "+2": 3.77, "+1": 5.76, "0": 8.22, "-1": 10.62, "-2": 13.57, "-3": 16.38}, "formation_energy_with_fermi_level_in_mid_gap_eV": 7.34, "growth_for_these_energies": {"favours_the_defect": "most", "chemical_potentials_from_elements_at_0_K_eV": {"Sc": -7.33}, "in_equilibrium_with": ["the phases into which the crystal would decompose, in its place", "elemental Cu", "solid Sc₂O₃ from the Materials Project"]}, "unpaired_electrons": {"+3": 0, "+2": 1, "+1": 0, "-1": 0, "-3": 0}, "capture_of_a_carrier": {"charge_before": 2, "captures": "hole", "zero_phonon_line_eV": 1.93, "relaxation_energy_eV": 0.61, "mean_phonon_energy_meV": 54, "huang_rhys_factor": null, "classical_barrier_to_nonradiative_capture_eV": 0.72, "emission_peak_if_radiative_eV": 1.32, "emission_width_at_300_K_eV": 0.48}}, "structure": {"cell": {"a": 3.216, "c": 11.351}, "sites": [["Cu", "2c", "1/3", "2/3", 0.25], ["Sc", "2a", 0, 0, 0], ["O", "4f", "1/3", "2/3", 0.0895]], "relaxed_in": "r²SCAN", "starting_structure": "a measured one from the Crystallography Open Database"}, "ground_state": {"method": "r²SCAN", "program": "our DFT code", "energy_above_hull_meV_per_atom": 12, "magnetic_order": "none"}, "notes_on_the_results": {"notes": ["Aligned by the mean electrostatic potential, HSE06's valence-band top lies 0.69 eV below r²SCAN's, and its conduction-band bottom 0.36 eV above r²SCAN's, whose gap is 2.62 eV with the supercell's settings. Unless it is said below, a deep level stays put while those edges move, so its depth changes by that edge's shift.", "The level (+1/−1) takes more than one electron at once, but there the charge 0 lies 0.02 eV higher, so near that a negative U isn't shown. The level (−1/−3) takes more than one electron at once, but there the charge −2 lies 0.07 eV higher, so near that a negative U isn't shown.", "At a charge of +3, it has 4 O at 2.05 to 2.20 Å, and one Cu atom has moved 1.0 Å away from it. At a charge of +2, with one unpaired electron and 44% of the atoms' spin on three Cu, it has 4 O at 2.05 to 2.19 Å, and one Cu atom has moved 0.9 Å away from it. At a charge of +1, it has 4 O at 2.05 to 2.18 Å, and 3 Cu atoms have moved 0.7 to 0.9 Å away from it. At a charge of −1, it has 4 O at 2.17 to 2.21 Å and 3 Cu at 2.47 to 2.64 Å, and one Cu atom has moved 1.2 Å away from it. At a charge of −3, it has 6 O at 2.24 to 2.29 Å, and 3 Cu atoms have moved 0.9 Å away from it.", "These energies put the crystal 12 meV per atom above its competing phases of other formulas, which is within the functional's error, so it is taken as level with them, which narrows the chemical potentials' range or fixes them. From its element at 0 K, whatever else that would form, it costs 7.33 eV less.", "At a charge of +2 the defect can capture a hole from the valence-band top, which frees 1.93 eV. The atoms then move, by 8.1 amu^½ Å in mass-weighted distance, and give 0.61 eV to phonons, so the emission peaks at 1.32 eV. Of that relaxation, 0.23 eV is the correction for the cell's size, mostly for the ions' polarisation beyond it. The motion and its forces are only those within the cell. By the forces that set off that motion, the phonons' mean energy is 54 meV, and so the Huang–Rhys factor is 11. That makes the band 0.43 eV wide at half its height in the cold, and 0.48 eV at 300 K. The two states' parabolas cross 0.72 eV up, which is the classical barrier to capture without light. Any error in HSE06's gap passes into these energies. Stiff modes rule the phonons' mean energy, and far softer ones the atoms' motion, so that Huang–Rhys factor can't be trusted. In our tests in GaN, this method's emission peaks were 0.15 to 0.9 eV too low.", "The size correction reaches 1.5 eV, so the energy at a charge of +3 is less sure. The charge +2 is stable by only 0.03 eV, which is within this method's error, so it may not be stable at all. Each charge's spin was chosen in PBEsol, at a k-point that splits degenerate levels, so a higher one may be the true one. Only its likeliest places were calculated, so a lower one may have been missed. Only the nearest neighbours are listed, so longer bonds may be left out. HSE06 often makes so wide a gap too narrow, by a few tenths of an eV or, in the widest, by over 2 eV, so levels may lie further from one edge or both than is given, and one just inside the true gap may be missed. The edges' error also passes into the formation energies of charged states, and of those with a shallow or localised carrier."]}, "run_times": {"this_property": ["Our DFT code, r²SCAN single point (8 atoms, 98 k-points): 5 s on 4 vCPUs (AMD EPYC).", "Our DFT code, HSE06 single point with band energies (8 atoms, 98 k-points, bands at 4 k-points): 30 s on 16 vCPUs (AMD EPYC).", "Our DFT code, r²SCAN single point with band energies (8 atoms, 243 k-points, bands at 4 k-points): 5 s on 4 vCPUs (AMD EPYC).", "Our DFT code, r²SCAN DFPT Γ-point phonons, permittivity and Born charges with their ground state (8 atoms, 243 k-points, further k-points of its own for the field's response): 18 s on 16 vCPUs (AMD EPYC).", "pydefect, finite-size charge corrections, 24 runs: 2 to 4 s each on 4 vCPUs (AMD EPYC), summing to 61 s.", "Its runs, timed or not, include those on the perfect crystal, and any on an element, but not those behind its hull of competing phases."]}}